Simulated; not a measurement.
{"formula": "Fe2P2O7", "space_group": "P-1", "property": "core-level binding energy in X-ray photoemission", "of": {"line": "P 2p3/2"}, "method": {"name": "r²SCAN+U (U = 2.5 eV on Fe) without the valence electrons' spin–orbit coupling, with a core electron taken out of one atom in a supercell of 88 atoms, and the valence electrons relaxed (ΔSCF)", "program": "dft", "known_error": "We have set no line with a U against a measurement. Without one, r²SCAN's own energies in crystals with a gap were usually too high, by up to 1.3 eV for a 1s line and 3.8 for others."}, "notes": ["The spins were started in the crystal's antiferromagnetic order.", "Counted from the valence band's top, an energy tells as much of that top as of the atom's charge, and a spectrum that is counted from the Fermi level would lie higher.", "The energies are the calculation's own, with no measured line to set their scale. In the supercell, the DFT code's search for a lower state of the electrons was off. Satellites, vibrations and surfaces are left out.", "The remaining notes are on the crystal's structure and ground state.", "In our tests on oxides, the gap in r²SCAN with a U missed measured ones by 0.5 eV on average, and was about as often too wide as too narrow.", "r²SCAN+U can choose the wrong magnetic order, or give one to a crystal that really has none."], "structure": {"cell": {"a": 4.503, "b": 5.253, "c": 5.525, "alpha": 103.7, "beta": 97.93, "gamma": 99.09}, "sites": [["Fe", "2i", 0.4826, 0.318, 0.6991], ["P", "2i", 0.0914, 0.784, 0.7868], ["O", "1a", 0, 0, 0], ["O", "2i", 0.2126, 0.3812, 0.3698], ["O", "2i", 0.2757, 0.9351, 0.6355], ["O", "2i", 0.2786, 0.6223, 0.9195]], "relaxed_in": "r²SCAN+U (U = 2.5 eV on Fe)", "starting_structure": "a measured one from the Crystallography Open Database"}, "values": {"binding_energy_from_the_valence_band_top_eV": 134.86, "counted_from": "the valence band's top"}, "ground_state": {"method": "r²SCAN+U", "program": "dft", "energy_above_hull_meV_per_atom": 0, "magnetic_order": "antiferromagnetic"}, "notes_on_the_results": {"notes": ["The same calculation in plain r²SCAN gives 136.14 eV.", "The hole leaves the supercell charged. The DFT code adds 0.62 eV for its periodic images, with the electrons' permittivity of 3.2 to 3.4 that it gives in PBEsol+U."]}, "run_times": {"this_property": ["r²SCAN+U single point (22 atoms, 32 k-points, spin-polarised): 10 s on 16 vCPUs (AMD EPYC).", "PBEsol+U DFPT permittivity and Born charges with their ground state (22 atoms, 40 k-points, spin-polarised): 3.8 min on 16 vCPUs (AMD EPYC).", "pydefect, image-charge correction: 2 s on 4 vCPUs (AMD EPYC).", "r²SCAN+U ΔSCF core-level binding energy from a ground state and a core-hole run (88 atoms, 8 k-points, spin-polarised): 6.7 min on 16 vCPUs (AMD EPYC).", "r²SCAN single point (22 atoms, 32 k-points, spin-polarised): 19 s on 16 vCPUs (AMD EPYC).", "r²SCAN ΔSCF core-level binding energy from a ground state and a core-hole run (88 atoms, 8 k-points, spin-polarised): 7.3 min on 16 vCPUs (AMD EPYC).", "Together these used 4.9 vCPU-hours."]}}